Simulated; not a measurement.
{"formula": "BaCu2P4", "space_group": "Fddd", "property": "phonon-limited electrical resistivity", "method": {"name": "An attempt at harmonic phonons and their coupling to the electrons by linear response in r²SCAN, without spin–orbit coupling, and then at the Boltzmann equation, whose result our own script scales to the converged plasma energy", "program": "dft"}, "notes": ["The DFT code relaxed the crystal again in r²SCAN, where its volume is the same. Linear response gave its harmonic phonons and their coupling to the electrons, on a mesh that stands for a supercell 12 Å wide. The electrons' smearing of 0.4 eV, with which the phonons were calculated, can hide a weak charge-density wave. For the sums over the Fermi surface, the phonons and their coupling were interpolated onto a much denser mesh."], "caution": "Some of these results are doubtful; see the notes after them.", "values": {"resistivity_300K_microohm_cm": null}, "structure": {"origin_choice": 2, "cell": {"a": 5.436, "b": 10.204, "c": 18.948}, "sites": [["Ba", "8a", 0.125, 0.125, 0.125], ["Cu", "16g", 0.125, 0.125, 0.5033], ["P", "32h", 0.0578, 0.3154, 0.5707]], "relaxed_in": "r²SCAN", "starting_structure": "a calculated one from the Materials Project"}, "ground_state": {"method": "r²SCAN", "program": "dft", "energy_above_hull_meV_per_atom": 0, "magnetic_order": "none"}, "notes_on_the_results": {"notes": ["No value is given. It is a semimetal or a poor metal, with a plasma energy of 1.4 eV in r²SCAN, whose few carriers depend too much on the functional and the mesh.", "The run's numbers follow all the same. They may be far off.", "By the Boltzmann equation, phonons give a perfect crystal 89.0 μΩ cm at 300 K, as the inverse of its mean conductivity. It is 96.3 along a, 84.3 along b and 87.3 along c.", "Carriers, in r²SCAN: a plasma energy of 1.43 eV, 0.09 states per eV per atom at the Fermi level, and a root mean square speed of 0.41 × 10⁶ m/s. The plasma energy is a root mean square over directions. It is 1.33 along a, 1.52 along b and 1.43 along c. The density of states is averaged over much less than 0.1 eV, and a mean over that range differs from it.", "Scattering: λ = 0.15, and λ_tr = 0.16 with each collision counted by how much it turns the current. Half of λ_tr comes from phonons under 17.9 meV. The lifetime, by Drude's formula, is 26.9 fs.", "In μΩ cm, the resistivity is 1207 λ_tr over the square of the plasma energy in eV, times 0.92 for how fully 300 K excites the phonons, and times 1.03 for the rest: the current favours the states that scatter least, and the bands change within kT of the Fermi level. With only the temperature and the phonons' excitation changed, as in Ziman's formula, it rises by 0.387% per K at 300 K, and falls to 11.7 μΩ cm at 77 K, where that formula errs high. Half of the resistivity at 77 K comes from phonons under 12.5 meV.", "The mean free path, weighted by the current, is 12.2 nm. A square wire 8 nm wide along b, the best of three directions at right angles, would have 165 μΩ cm, if its walls scatter every electron diffusely. Wires in other directions may differ: in our two tests on cubic metals, they gave up to 7% more in NiAl, and about twice as much in ReO₃.", "By Drude's formula, the resistivity is scaled from the plasma energy on the Fermi surface's mesh to the converged one. The mean free path isn't scaled, and its change with the mesh isn't given. With an eighth of the points on the mesh for the Fermi surface, the resistivity comes out within 1%, and the wire's differs by under 1%. The full mesh's density of states is within 3% of the converged one. The phonons' own mesh wasn't refined. The phonons were calculated directly at none of the wavevectors that would double the primitive cell, so an instability there could be missed."], "on_the_method": {"known_error": "In our tests it gave 0.35 to 1.6 times the measured resistivities of 37 compounds, and typically 0.85 times. Those runs had passed the checks that this one failed."}}, "run_times": {"this_property": ["r²SCAN single point (14 atoms, 48 k-points): 11 s on 4 vCPUs (AMD EPYC).", "r²SCAN single point (14 atoms, 324 k-points): 10 s on 16 vCPUs (AMD EPYC).", "r²SCAN relaxation (14 atoms, 160 k-points, 2 steps): 11 s on 16 vCPUs (AMD EPYC).", "r²SCAN DFPT electron–phonon coupling with its ground state, Boltzmann resistivity and Eliashberg equations (14 atoms, 243 k-points, 9-point q-mesh, 4,608-point fine k- and q-mesh): 1.8 h on 60 vCPUs (AMD EPYC).", "Together these used 105 vCPU-hours."]}}